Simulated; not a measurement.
{"series": "N2H4* → 2 NH2* on Ir(211)", "what_changes": "the layer that covers the face", "about": "These values are gathered from the members' own records, and the series may have further members that aren't given here. A pair of members is compared in the methods that have both. The methods disagree on it if two put it in opposite orders, each by more than any stated margin, and it's otherwise too close to tell if one is within that margin. Signs are counted likewise. A percentage is null where the mean size is within the margin. Agreement between methods doesn't show that they're right.", "quantities": [{"quantity": "the top above the free molecule, in eV", "methods_and_checks": ["Plane-wave PAW DFT. rev-vdW-DF2 made the structures and vibrations, from starts that learned potentials proposed, and r²SCAN+rVV10, optB88-vdW and RPBE are single points on those structures. optB88-vdW is close kin to rev-vdW-DF2, so their agreement shows little. RPBE has no dispersion, so it binds large fragments too weakly, to the slab and to each other. A star marks what is adsorbed. Energies are electronic, with no zero-point energy unless they say so. PET-MAD ran with D3 dispersion. A covered cell keeps its whole layer, and no barrier to getting through that is counted. Against 15 barriers of small molecules on Ru, Rh, Ir and NiAl, derived from measurements (three are those of functionals that match molecular beams, one of them RPBE), the mean absolute error was 0.41 eV (46% of the mean size) in rev-vdW-DF2, 0.50 (55%) in r²SCAN+rVV10, 0.35 (39%) in optB88-vdW and 0.16 (18%) in RPBE. On average rev-vdW-DF2 put the 7 from the gas 0.56 eV (77%) too low, the 5 splittings on the surface 0.29 eV (31%) too low and the 3 recombinations 0.28 eV (22%) too high. In rev-vdW-DF2, 29 differences between them of over 0.2 eV (0.87 on average) were 58% off, and 86% had the right sign. So rev-vdW-DF2 missed our pass mark (0.2 eV and 25%, with differences under 50% off and 85% right in sign). RPBE met it. Trends between faces are barely tested. No measured case had a halogen, a precursor or a large ligand, or was on Mo or a silicide. That check is of clean faces. Among spectators only two values were checked, water's binding among O on Ru and CO's barrier to burning among O on Rh (with 0.44 of a layer, against the measured 0.5), and the mean absolute error was 0.18 eV (20% of the mean size) in rev-vdW-DF2, 0.33 (37%) in r²SCAN+rVV10, 0.18 (21%) in optB88-vdW and 0.27 (30%) in RPBE. These are too few for a pass."], "members": [{"member": "none", "rev-vdW-DF2": -1.89, "r²SCAN+rVV10": -2.06, "optB88-vdW": -1.86, "RPBE": -1.09}, {"member": "(Cp)*, 3 in the cell, or 1.6 a nm² (Cp is cyclopentadienyl, C5H5)", "note": "Its own record lists doubts.", "rev-vdW-DF2": -1.44, "r²SCAN+rVV10": -1.61, "optB88-vdW": -1.41, "RPBE": -0.62}, {"member": "(EtCp)*, 3 in the cell, or 1.6 a nm² (EtCp is ethylcyclopentadienyl, C7H9)", "note": "Its own record lists doubts.", "rev-vdW-DF2": -1.46, "r²SCAN+rVV10": -1.62, "optB88-vdW": -1.45, "RPBE": -0.61}, {"member": "(MeCp)*, 3 in the cell, or 1.6 a nm² (MeCp is methylcyclopentadienyl, C6H7)", "note": "Its own record lists doubts.", "rev-vdW-DF2": -1.46, "r²SCAN+rVV10": -1.63, "optB88-vdW": -1.44, "RPBE": -0.62}, {"member": "acac*, 3 in the cell, or 1.6 a nm² (acac is acetylacetonate, C5H7O2)", "note": "Its own record lists doubts. ", "rev-vdW-DF2": -1.81, "r²SCAN+rVV10": -1.88, "optB88-vdW": -1.86, "RPBE": -1.22}, {"member": "hfac*, 3 in the cell, or 1.6 a nm² (hfac is hexafluoroacetylacetonate, C5HO2F6)", "note": "Its own record lists doubts.", "rev-vdW-DF2": -2.5, "r²SCAN+rVV10": -2.66, "optB88-vdW": -2.45, "RPBE": -1.66}, {"member": "CH2CHCH2*, 2 in the cell, or 1.8 a nm²", "note": "Its own record lists doubts.", "rev-vdW-DF2": -1.35, "r²SCAN+rVV10": -1.45, "optB88-vdW": -1.34, "RPBE": -0.41}, {"member": "NH*, 10 in the cell, or 9.1 a nm²", "note": "Its own record lists doubts. ", "rev-vdW-DF2": -0.21, "r²SCAN+rVV10": -0.35, "optB88-vdW": -0.29, "RPBE": 0.94}, {"member": "F*, 14 in the cell, or 12.8 a nm²", "note": "Its own record lists doubts. ", "rev-vdW-DF2": -2.19, "r²SCAN+rVV10": -2.19, "optB88-vdW": -2.14, "RPBE": -0.89}], "agreement": {"margin": 0.05, "all methods but RPBE": {"on_each_member's_sign": {"agree": 9, "disagree": 0}, "on_each_pair's_order": {"agree": 32, "disagree": 0, "too_close_to_tell": 4}}, "all methods": {"on_each_member's_sign": {"agree": 8, "disagree": 1}, "on_each_pair's_order": {"agree": 30, "disagree": 3, "too_close_to_tell": 3}}, "r²SCAN+rVV10 against rev-vdW-DF2": {"on_each_member's_sign": {"agree": 9, "disagree": 0}, "on_each_pair's_order": {"agree": 33, "disagree": 0, "too_close_to_tell": 3}, "mean_difference": -0.127, "mean_absolute_difference_as_percent_of_the_mean_size": 8.0, "mean_absolute_difference_in_changes_between_members_as_percent_of_their_mean_size": 8.8}, "optB88-vdW against rev-vdW-DF2": {"on_each_member's_sign": {"agree": 9, "disagree": 0}, "on_each_pair's_order": {"agree": 32, "disagree": 0, "too_close_to_tell": 4}, "mean_difference": 0.00778, "mean_absolute_difference_as_percent_of_the_mean_size": 2.3, "mean_absolute_difference_in_changes_between_members_as_percent_of_their_mean_size": 6.8}, "RPBE against rev-vdW-DF2": {"on_each_member's_sign": {"agree": 8, "disagree": 1}, "on_each_pair's_order": {"agree": 30, "disagree": 3, "too_close_to_tell": 3}, "mean_difference": 0.903, "mean_absolute_difference_as_percent_of_the_mean_size": 56.8, "mean_absolute_difference_in_changes_between_members_as_percent_of_their_mean_size": 32.0}}}]}